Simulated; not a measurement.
{"formula": "NiMnSnSe3", "space_group": "P2_1/m", "property": "orbital make-up of the electronic states", "method": {"name": "r²SCAN+rVV10, with Löwdin's projections of the states", "program": "our DFT code", "known_error": "In our tests on 61 crystals, our DFT code and VASP agreed within 0.05 eV on a centre and 1 point on a share nine times in ten, but another choice of orbitals often changes a share by 10 to 60% of itself, and typically moves a centre by 0.1 eV, or by 0.3 for an early metal's d and 0.7 for a metal's p."}, "notes": ["Our DFT code projects the states on free atoms' orbitals, made orthogonal by Löwdin's method, and our own script averages over energy, so counts and shares are approximate.", "A shell's centre is the mean energy of the middle 80% of its filled states, over all its element's atoms, and its marks are the means around their 10% and 90% points. Its count includes its share of the bonds, so a formally empty shell has one too.", "Energies are from the Fermi level, and states are counted down to −12 eV, or −17 for Sn 5s, Sn 5p and Se 4p. A shell may have gaps between its marks, so its centre is a mean and needn't be a level. Weight in a distant band can pull a mark far out, and the centre too.", "Densities of states are of both spins, and are converged to about 5%, except beside narrow peaks and in dips. Those at the Fermi level are averaged over about 0.1 eV, so beside a steep edge they take in its tail.", "The rest of the states lies in shells that aren't named, such as most elements' outer s, or in no orbital, as between the atoms. Most metals' empty p shells aren't projected on, so their neighbours' counts and shares take in part of that weight.", "These states are calculated without spin–orbit coupling, which would split Se 4p and Sn 5p.", "The remaining notes are on the crystal's structure and ground state.", "Without a U, r²SCAN+rVV10 can turn an insulating sulfide or selenide with moments into a metal, as r²SCAN did GaV₄S₈ in our tests, though most such metals had no gap in HSE06 either.", "r²SCAN+rVV10 can give a metal moments that are too large, or that the real one lacks, and can choose the wrong order."], "caution": "The crystal's structure or ground state is in some doubt; see the notes after the results.", "structure": {"cell": {"a": 7.708, "b": 3.962, "c": 8.723, "beta": 100.25}, "sites": [["Ni", "2e", 0.09, 0.25, -0.0203], ["Mn", "2e", 0.6595, 0.25, 0.64], ["Sn", "2e", 0.1658, 0.25, 0.7002], ["Se", "2e", 0.1197, 0.25, 0.3816], ["Se", "2e", 0.5725, 0.25, 0.3342], ["Se", "2e", 0.7782, 0.25, 0.9438]], "relaxed_in": "r²SCAN+rVV10", "starting_structure": "a calculated one from the Alexandria database"}, "values": {"filled_shells": {"Ni 3d": {"electrons_per_atom": 8.8, "centre_eV": -2.01, "lower_mark_eV": -4.1, "upper_mark_eV": -0.7}, "Mn 3d": {"electrons_per_atom": 5.3, "centre_eV": -3.39, "lower_mark_eV": -4.6, "upper_mark_eV": -1.6}, "Sn 5s": {"electrons_per_atom": 1.7, "centre_eV": -6.52, "lower_mark_eV": -9.7, "upper_mark_eV": -1.2}, "Sn 5p": {"electrons_per_atom": 1.9, "centre_eV": null, "lower_mark_eV": null, "upper_mark_eV": -1.5}, "Se 4p": {"electrons_per_atom": 4.7, "centre_eV": -3.44, "lower_mark_eV": -5.9, "upper_mark_eV": -1.0}}, "states_at_the_fermi_level_per_eV_per_atom": 0.35, "mean_states_per_eV_per_atom_in_ranges_from_the_fermi_level": {"−1.5 to 0 eV": 0.68, "−0.3 to 0 eV": 0.38, "0 to 0.3 eV": 0.42, "0 to 1.5 eV": 0.25}, "shares_at_the_fermi_level_percent": {"Ni 3d": 42, "Se 4p": 39, "Sn 5s": 5, "Mn 3d": 5, "Sn 5p": 3, "the rest": 6}, "states_at_the_fermi_level_per_eV_per_atom_of_its_element": {"Ni 3d": 0.89, "Mn 3d": 0.11, "Sn 5s": 0.11, "Sn 5p": 0.061, "Se 4p": 0.28}}, "ground_state": {"method": "r²SCAN+rVV10", "program": "our DFT code", "energy_above_hull_meV_per_atom": 98, "magnetic_order": "ferrimagnetic"}, "notes_on_the_results": {"notes": ["Part of Sn 5p lies far down, among the s bands, which pull its lower mark down to −13.2 eV, and can pull its centre too, which comes out at −4.69 eV, so neither is given as a value.", "Within 1.5 eV of the Fermi level the density of states, per eV and atom and averaged over about 0.1 eV, is highest (1.02) at the lower end of that range. Within 1.5 eV of the Fermi level it is lowest (0.060) at +1.15 eV.", "The remaining notes are on the crystal's structure and ground state.", "The crystal's relaxation moved far from the starting structure.", "The crystal's strongest bonds, judged by their lengths, formed layers before its relaxation, and now form a three-dimensional network."]}, "run_times": {"this_property": ["Our DFT code, r²SCAN+rVV10 single point with density of states (12 atoms, 180 k-points, 1,224-point k-mesh for the density of states, spin-polarised): 3.6 min on 16 vCPUs (Intel Xeon)."]}}